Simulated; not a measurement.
{"formula": "SrCaLa2Pt", "space_group": "P4/mmm", "property": "Bader charges", "method": {"name": "r²SCAN, with Bader's analysis of the density", "program": "our DFT code", "known_error": "In our tests on over 100 crystals, our DFT code's and VASP's mean charges of an element differed by 0.01 e in the median, and by about 0.3 e at most, in perchlorates, where our DFT code's match a calculation with all the electrons."}, "notes": ["A Bader charge is not an oxidation state: in a salt it's usually smaller, and in an alloy it also counts how the atoms share the space.", "Our own script averages the atoms' charges, and gives any maximum of the density on a bond between two like atoms of a non-metal or metalloid to those atoms.", "Electrons between the atoms, as in an electride, count as an atom's unless the density has a maximum there.", "The values leave out spin–orbit coupling."], "values": {"mean_charges_e": {"Sr": 0.72, "Ca": 1.23, "La": 0.35, "Pt": -2.65}, "mean_basin_volumes_Å3": {"Sr": 35.7, "Ca": 19.7, "La": 46.5, "Pt": 48.2}}, "structure": {"cell": {"a": 5.745, "c": 5.956}, "sites": [["Sr", "1a", 0, 0, 0], ["Ca", "1c", 0.5, 0.5, 0], ["La", "2e", 0, 0.5, 0.5], ["Pt", "1d", 0.5, 0.5, 0.5]], "relaxed_in": "r²SCAN", "starting_structure": "a calculated one from the Alexandria database"}, "ground_state": {"method": "r²SCAN", "program": "our DFT code", "energy_above_hull_meV_per_atom": 82, "magnetic_order": "none"}, "run_times": {"this_property": ["Our DFT code, r²SCAN single point with Bader charges (5 atoms, 432 k-points): 13 s on 4 vCPUs (AMD EPYC)."]}}